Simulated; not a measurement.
{"formula": "LiAcCl4", "space_group": "I4_1/a", "property": "spin–orbit splittings at the band edges", "method": {"name": "r²SCAN with spin–orbit coupling", "program": "dft", "known_error": "In our tests on 11 semiconductors with no atom heavier than tellurium, r²SCAN's split-off energies were typically 5% under the measured ones (in Carrier and Wei, arXiv:cond-mat/0403409), while its gaps are usually too narrow, and its spin splittings have had only one test against measurement (Sakano et al., arXiv:1205.3005)."}, "notes": ["The bands, and so the gap, were made self-consistent with spin–orbit coupling, with no atom moved.", "The crystal has an inversion, which with time reversal keeps every level twofold, so no band's spins are split.", "Coordinates of k are in the reciprocal axes of the conventional cell.", "The remaining notes are on the crystal's structure and ground state.", "The gap of a halide in r²SCAN+rVV10 is typically 25 to 35% too narrow, by our tests."], "structure": {"origin_choice": 2, "cell": {"a": 6.648, "c": 14.054}, "sites": [["Li", "4a", 0, 0.25, 0.125], ["Ac", "4b", 0, 0.25, 0.625], ["Cl", "16f", 0.1611, 0.0185, 0.7932]], "relaxed_in": "r²SCAN+rVV10", "starting_structure": "a guess, made by putting other elements into another crystal's structure, and relaxing or resizing it with learned potentials"}, "values": {"r²SCAN_gap_without_the_coupling_eV": 6.08, "r²SCAN_gap_with_the_coupling_eV": 6.04, "valence_top_at": "Γ", "conduction_bottom_at": "near k = (0.31, 0.35, 0.52)", "valence_spin_splitting_meV": 0, "valence_spin_splitting_coefficient_α_eV_Å": 0, "conduction_spin_splitting_meV": 0, "conduction_spin_splitting_coefficient_α_eV_Å": 0}, "ground_state": {"method": "r²SCAN+rVV10", "program": "dft", "energy_above_hull_meV_per_atom": 30, "magnetic_order": "none"}, "notes_on_the_results": {"notes": ["Without the coupling, neither edge is a threefold level that lies clear of the other bands, so no split-off energy is given."]}, "run_times": {"this_property": ["r²SCAN single point, 2 runs (12 atoms): 12 s (32 k-points) and 30 s (128 k-points) on 4 vCPUs (Intel Xeon).", "r²SCAN single point with band energies, 3 runs (12 atoms, 32 k-points): from 20 s (bands at 15 k-points) to 47 s (bands at 50 k-points) on 4 vCPUs (Intel Xeon), summing to 99 s.", "r²SCAN+SOC single point with band energies (12 atoms, 32 k-points, with a search for the band edges over many further k-points): 4.9 min on 16 vCPUs (Intel Xeon).", "Together these used 88 vCPU-minutes."]}}